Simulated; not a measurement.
{"formula": "CoV2O6", "space_group": "C2/m", "property": "effective masses", "method": {"name": "r²SCAN+U without spin–orbit coupling or phonons, as the bare bands' conductivity masses, averaged over each edge's carriers at 300 K", "program": "The DFT code and BoltzTraP2 26.3.1"}, "notes": ["A carrier's mass is the harmonic mean over directions.", "The distance to the next band is the least at one k-point, among the states within 0.1 eV of the edge.", "The moments are held in their order, which a real crystal may have lost at 300 K. Another order, even of nearly the same energy, can halve or double a heavy mass.", "These masses can depend strongly on the U, and with the same U two codes differed by a quarter in one of our tests. Real carriers in such a crystal may hop as small polarons, which are left out.", "The remaining notes are on the crystal's structure and ground state.", "A crystal with this formula and space group has been made, but this one began from another, predicted structure, and needn't have the same arrangement of atoms.", "In our tests on oxides, the gap in r²SCAN with a U missed measured ones by 0.5 eV on average, and was about as often too wide as too narrow.", "r²SCAN+U can choose the wrong magnetic order, or give one to a crystal that really has none."], "caution": "Some of these results are doubtful; see the notes after them.", "values": {"electron_mass_mₑ": 5.6, "electron_masses_by_direction_mₑ": {"along b": 2.4, "at 4° from a": 11, "at 4° from the normal to the ab plane": 35}, "electron_density_of_states_mass_mₑ": 12, "effective_density_of_conduction_states_at_300_K_per_cm3": 1.1e+21, "distance_to_the_next_conduction_band_of_its_spin_eV": 0.0, "hole_mass_mₑ": 14, "hole_masses_by_direction_mₑ": {"along b": 7.8, "at 8° from [10−1]": 17, "at 11° from [101]": 32}, "hole_density_of_states_mass_mₑ": 15, "effective_density_of_valence_states_at_300_K_per_cm3": 1.5e+21, "distance_to_the_next_valence_band_of_its_spin_eV": 0.06}, "structure": {"cell": {"a": 9.269, "b": 3.465, "c": 6.696, "beta": 110.89}, "sites": [["Co", "2a", 0, 0, 0], ["V", "4i", 0.1971, 0, 0.6606], ["O", "4i", 0.0406, 0, 0.7282], ["O", "4i", 0.3064, 0, 0.4341], ["O", "4i", 0.3499, 0, 0.888]], "relaxed_in": "r²SCAN+U (U = 2.3 eV on Co and 1 eV on V)", "starting_structure": "a calculated one from the Alexandria database"}, "ground_state": {"method": "r²SCAN+U", "program": "dft", "energy_above_hull_meV_per_atom": 0, "magnetic_order": "antiferromagnetic"}, "notes_on_the_results": {"notes": ["The magnetic cell is twice as large as the crystal's primitive cell. That folds the bands, so the next band can be the same one, brought from another wavevector.", "The remaining notes are on the crystal's structure and ground state.", "The crystal's relaxation moved far from the starting structure."], "on_the_method": {"known_error": "We have no test on magnets or on bands as narrow as its electrons' and holes', whose masses depend strongly on the functional and the U, and whose real carriers often hop as small polarons."}}, "run_times": {"this_property": ["r²SCAN+U single point with band energies, 6 runs (18 atoms, 242 k-points, spin-polarised): from 11 s (bands at 82 k-points) to 46 s (bands at 320 k-points) on 16 vCPUs (AMD EPYC), summing to 2.8 min.", "BoltzTraP2, band interpolation and Boltzmann transport (18 atoms, 16 bands, 590 irreducible k-points): 12 s on 4 vCPUs (Intel Xeon).", "Together these used 45 vCPU-minutes."]}}